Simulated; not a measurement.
{"formula": "FeIr5", "space_group": "Cm", "property": "electric field gradients and quadrupole couplings", "method": {"name": "r²SCAN", "program": "dft", "known_error": "These runs use the DFT code's usual PAW data, as the ground state did."}, "notes": ["The gradients are for atoms at rest. Vzz is the tensor's principal value of largest size. A coupling is the size of eQVzz/h, for the isotope's tabulated quadrupole moment Q (Stone, IAEA, INDC(NDS)-0833, 2021). A site's number counts its element's sites in the structure's order.", "Spin–orbit coupling is left out, which can move the gradients at and beside Ir. In our tests it moved some heavy elements' by next to nothing, and Bi's in Bi₂Se₃ by over half.", "The gradients are those of the magnetic state, whose order, uneven filling of the orbitals or slight distortion can give a site a gradient or an asymmetry that the structure's symmetry forbids. Where it makes a site's atoms differ, the largest is given. An NQR line leaves out the hyperfine field of that order, which would split it.", "The remaining notes are on the crystal's structure and ground state.", "r²SCAN puts the magnetic metals Cr, Fe and Co too low in energy beside many of their compounds, so one that has been made can seem unstable, most of all where that element is among its competing phases.", "r²SCAN can give a metal moments that are too large, or that the real one lacks, and can choose the wrong order."], "caution": "Some of these results are doubtful; see the notes after them.", "structure": {"cell": {"a": 9.837, "b": 2.72, "c": 6.476, "beta": 104.68}, "sites": [["Fe", "2a", 0, 0, 0], ["Ir", "2a", 0.0553, 0, 0.6143], ["Ir", "2a", 0.3342, 0, 0.6754], ["Ir", "2a", 0.3894, 0, 0.2767], ["Ir", "2a", 0.6658, 0, 0.3317], ["Ir", "2a", 0.7234, 0, 0.9509]], "relaxed_in": "r²SCAN", "starting_structure": "a calculated one from the Alexandria database"}, "values": {"sites": {"Fe": {"Vzz_1e21_V_per_m2": 1.1, "asymmetry": 0.33}, "Ir1": {"Vzz_1e21_V_per_m2": -4.81, "asymmetry": 0.17, "Vzz_axis": "at 89° to its shortest bond (to Ir)", "isotope": "191Ir", "quadrupole_coupling_size_MHz": 95.0, "highest_NQR_line_MHz": 47.7}, "Ir2": {"Vzz_1e21_V_per_m2": 2.45, "asymmetry": 0.82, "Vzz_axis": "along b (towards a neighbouring Ir)", "isotope": "191Ir", "quadrupole_coupling_size_MHz": 48.3, "highest_NQR_line_MHz": 26.7}, "Ir3": {"Vzz_1e21_V_per_m2": -1.96, "asymmetry": 0.76, "Vzz_axis": "at 83° to its shortest bond (to Ir)", "isotope": "191Ir", "quadrupole_coupling_size_MHz": 38.7, "highest_NQR_line_MHz": 21.1}, "Ir4": {"Vzz_1e21_V_per_m2": 3.87, "asymmetry": 0.77, "Vzz_axis": "at 25° to its shortest bond (to Ir)", "isotope": "191Ir", "quadrupole_coupling_size_MHz": 76.3, "highest_NQR_line_MHz": 41.7}, "Ir5": {"Vzz_1e21_V_per_m2": -1.99, "asymmetry": 0.05, "Vzz_axis": "at 54° to its shortest bond (to Fe)", "isotope": "191Ir", "quadrupole_coupling_size_MHz": 39.2, "highest_NQR_line_MHz": 19.6}}}, "ground_state": {"method": "r²SCAN", "program": "dft", "energy_above_hull_meV_per_atom": 54, "magnetic_order": "antiferromagnetic"}, "notes_on_the_results": {"notes": ["At Ir3, a coarser mesh of k-points changes the gradient by 6%.", "By Löwdin's projections in the DFT code, Ir1's d orbitals hold 7.89 electrons, and dxy + dx²−y² − (dxz + dyz)/2 − dz² is −0.12, with z along the axis of Vzz; Ir2's d orbitals hold 7.92 electrons, and dxy + dx²−y² − (dxz + dyz)/2 − dz² is +0.07, with z along the axis of Vzz; Ir4's d orbitals hold 7.90 electrons, and dxy + dx²−y² − (dxz + dyz)/2 − dz² is −0.01, with z along the axis of Vzz. These counts move charge from anions to cations, so they compare only between sites with like neighbours, and to about 0.03 electron. A positive imbalance makes Vzz more positive, but uneven p orbitals, which aren't counted, often outweigh it.", "The gradient at Ir1, Ir2, Ir3, Ir4 and Ir5 is less sure than the known error says.", "At Fe, a coarser mesh of k-points may change the gradient by up to a quarter, or by 0.04 × 10²¹ V/m² where it is small.", "Where the asymmetry is near 1, Vzz's sign and axis say little.", "The remaining notes are on the crystal's structure and ground state.", "Another structure of this formula, one from Alexandria in space group Cmmm, lies 32 meV per atom below the crystal."]}, "run_times": {"this_property": ["r²SCAN single point with electric field gradients (12 atoms, 1,120 k-points, spin-polarised): 1.7 min on 16 vCPUs (Intel Xeon).", "r²SCAN single point with electric field gradients on a coarser k-mesh as a check (12 atoms, 540 k-points, spin-polarised): 45 s on 16 vCPUs (Intel Xeon).", "r²SCAN single point (12 atoms, 576 k-points, spin-polarised): 71 s on 16 vCPUs (AMD EPYC).", "Together these used 58 vCPU-minutes."]}}